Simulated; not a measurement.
{"formula": "NiCo2O4", "space_group": "Imma", "property": "orbital make-up of the electronic states", "method": {"name": "r²SCAN+U (U = 2.4 eV on Ni and 2.3 eV on Co), with Löwdin's projections of the states", "program": "our DFT code", "known_error": "In our tests on eleven compounds of Cr to Ni, VASP's U, which acts on other orbitals than our DFT code's, gave the d states 1 to 9 points more of the valence edge, in one made the lowest empty state another band's, and moved the d states' centre up by up to 0.4 eV and the anion's p down by up to 0.6 in the five where those were compared, while another choice of orbitals often changes a share by 10 to 60% of itself."}, "notes": ["Our DFT code projects the states on free atoms' orbitals, made orthogonal by Löwdin's method, and our own script averages over energy, so counts and shares are approximate.", "A shell's centre is the mean energy of the middle 80% of its filled states, over all its element's atoms, and its marks are the means around their 10% and 90% points. Its count includes its share of the bonds, so a formally empty shell has one too.", "What a shell has below the lowest energy that is counted, as in the 2s bands of N, O and F, is left out, so its count can be short.", "Energies are from the valence-band top, and states are counted down to −12 eV. A shell may have gaps between its marks, so its centre is a mean and needn't be a level. Weight in a distant band can pull a mark far out, and the centre too.", "The U lowers the filled states of the shell that it acts on and raises the empty ones, so these figures depend on its size.", "The shares of the highest filled and the lowest empty state are means over any states that are degenerate with them. Those within 0.3 eV can differ, since a flatter band nearby can outweigh that state.", "The rest of the states lies in shells that aren't named, such as most elements' outer s, or in no orbital, as between the atoms. Most metals' empty p shells aren't projected on, so their neighbours' counts and shares take in part of that weight.", "The remaining notes are on the crystal's structure and ground state.", "In our tests on oxides of divalent Mn or Ni, the gap in r²SCAN with a U was mostly too narrow, by up to 1.8 eV.", "r²SCAN+U can choose the wrong magnetic order, or give one to a crystal that really has none.", "With a U, an order of the d orbitals can distort a crystal far more than it really does."], "caution": "The crystal's structure or ground state is in some doubt; see the notes after the results.", "structure": {"cell": {"a": 5.683, "b": 5.911, "c": 7.804}, "sites": [["Ni", "4e", 0, 0.25, 0.6383], ["Co", "4a", 0, 0, 0], ["Co", "4c", 0.25, 0.25, 0.25], ["O", "8h", 0, 0.0377, 0.2427], ["O", "8i", 0.2207, 0.25, 0.0058]], "relaxed_in": "r²SCAN+U (U = 2.4 eV on Ni and 2.3 eV on Co)", "starting_structure": "a calculated one from the Materials Project"}, "values": {"filled_shells": {"Ni 3d": {"electrons_per_atom": 8.1, "centre_eV": -3.24, "lower_mark_eV": -5.8, "upper_mark_eV": -1.1}, "Co 3d": {"electrons_per_atom": 7.2, "centre_eV": -2.18, "lower_mark_eV": -5.4, "upper_mark_eV": -0.7}, "O 2p": {"electrons_per_atom": 5.1, "centre_eV": -3.8, "lower_mark_eV": -6.3, "upper_mark_eV": -0.9}}, "shares_within_0.3_eV_of_the_valence_band_top_percent": {"O 2p": 43, "Co 3d": 34, "Ni 3d": 21, "the rest": 2}, "shares_within_0.3_eV_of_the_conduction_band_bottom_percent": {"Co 3d": 44, "Ni 3d": 36, "O 2p": 10, "the rest": 10}, "shares_of_the_highest_filled_state_percent": {"O 2p": 48, "Co 3d": 26, "Ni 3d": 25, "the rest": 2}, "shares_of_the_lowest_empty_state_percent": {"Co 3d": 57, "Ni 3d": 16, "O 2p": 8, "the rest": 19}}, "ground_state": {"method": "r²SCAN+U", "program": "our DFT code", "energy_above_hull_meV_per_atom": 20, "magnetic_order": "antiferromagnetic"}, "notes_on_the_results": {"notes": ["The remaining notes are on the crystal's structure and ground state.", "The crystal's relaxation began in space group C2/c with 14 atoms in the primitive cell, and ended within 0.03 Å of the higher symmetry of space group Imma.", "The electrons with a U may settle in several states, and this is the lowest that a search found in this cell."]}, "run_times": {"this_property": ["Our DFT code, r²SCAN+U single point with density of states (28 atoms, 75 k-points, 726-point k-mesh for the density of states, spin-polarised): 3.7 min on 16 vCPUs (Intel Xeon)."]}}